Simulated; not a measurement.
{"formula": "TiCu2P", "space_group": "I4_1/amd", "property": "shifts of the vibrations at Γ with pressure", "method": {"name": "harmonic modes at Γ, from force constants by perturbation theory in r²SCAN, in cells with 2% less and more volume, with the shape and atoms relaxed", "program": "The DFT code, with our own scripts for the modes and their slopes", "known_error": "In our only test on a metal, Sb, the slope was nearly twice the measured one, while in 14 insulators without moments, half of 62 measured slopes, all under 10 cm⁻¹ per GPa, were met within 0.4."}, "notes": ["A Grüneisen parameter is −d ln ν/d ln V, and a slope is that times the frequency over the bulk modulus, both at zero pressure and 0 K.", "In our tests, two codes' Grüneisen parameters differed by up to 0.15 for lines above 170 cm⁻¹, and mostly by up to 0.4 for those from 90 to 150, and none under 90 was compared. For a line near 90 cm⁻¹ that pressure softens fast, they were −5.9 and −4.4.", "In our tests on 20 non-magnetic metals in r²SCAN, 1.5 times the k-points along each axis changed the highest line's Grüneisen parameter by 3% or less in 18, and by 10 and 14% in the other two.", "The k-points can move a metal's low modes far: in our tests a denser mesh raised one by half in one metal, and made a large imaginary one real in another."], "caution": "Some of these results are doubtful; see the notes after them.", "structure": {"origin_choice": 2, "cell": {"a": 3.499, "c": 33.213}, "sites": [["Ti", "8e", 0, 0.25, 0.097], ["Cu", "8e", 0, 0.25, 0.2797], ["Cu", "8e", 0, 0.25, 0.7773], ["P", "8e", 0, 0.25, 0.172]], "relaxed_in": "r²SCAN", "starting_structure": "a calculated one from the Materials Project"}, "values": {"highest_mode_slope_cm-1_per_GPa": 3.8, "highest_mode_gruneisen_parameter": 1.74, "least_gruneisen_parameter_of_modes_from_50_cm-1": 1.74, "modes": [{"frequency_cm-1": 50, "symmetry": "Eu", "allowed_in": "infrared", "gruneisen_parameter": 1.9, "slope_cm-1_per_GPa": 0.6, "kinetic_energy_and_motion": "Cu 83%"}, {"frequency_cm-1": 77, "symmetry": "Eg", "allowed_in": "Raman", "gruneisen_parameter": 2.1, "slope_cm-1_per_GPa": 0.9, "kinetic_energy_and_motion": "Ti 48%, P 26%, Cu 25%"}, {"frequency_cm-1": 109, "symmetry": "B2u", "allowed_in": "neither Raman nor infrared", "gruneisen_parameter": 2.2, "slope_cm-1_per_GPa": 1.4, "kinetic_energy_and_motion": "Cu 94%"}, {"frequency_cm-1": 110, "symmetry": "Eg", "allowed_in": "Raman", "gruneisen_parameter": 1.9, "slope_cm-1_per_GPa": 1.2, "kinetic_energy_and_motion": "Cu 57%, Ti 27%, P 17%"}, {"frequency_cm-1": 128, "symmetry": "Eu", "allowed_in": "infrared", "gruneisen_parameter": 2.5, "slope_cm-1_per_GPa": 1.9, "kinetic_energy_and_motion": "Ti 46%, Cu 38%, P 16%"}, {"frequency_cm-1": 130, "symmetry": "B1g", "allowed_in": "Raman", "gruneisen_parameter": 2.2, "slope_cm-1_per_GPa": 1.7, "kinetic_energy_and_motion": "Ti 45%, Cu 34%, P 21%"}, {"frequency_cm-1": 149, "symmetry": "A2u", "allowed_in": "infrared", "gruneisen_parameter": 2.4, "slope_cm-1_per_GPa": 2.2, "kinetic_energy_and_motion": "Cu 99%"}, {"frequency_cm-1": 151, "symmetry": "B2u", "allowed_in": "neither Raman nor infrared", "gruneisen_parameter": 2.4, "slope_cm-1_per_GPa": 2.1, "kinetic_energy_and_motion": "Cu 100%"}, {"frequency_cm-1": 152, "symmetry": "A1g", "allowed_in": "Raman", "gruneisen_parameter": 2.4, "slope_cm-1_per_GPa": 2.2, "kinetic_energy_and_motion": "Cu 99%"}, {"frequency_cm-1": 153, "symmetry": "Eg", "allowed_in": "Raman", "gruneisen_parameter": 2.3, "slope_cm-1_per_GPa": 2.1, "kinetic_energy_and_motion": "Cu 74%, Ti 21%"}, {"frequency_cm-1": 155, "symmetry": "Eu", "allowed_in": "infrared", "gruneisen_parameter": 2.3, "slope_cm-1_per_GPa": 2.1, "kinetic_energy_and_motion": "Ti 59%, P 22%, Cu 19%"}, {"frequency_cm-1": 156, "symmetry": "B1g", "allowed_in": "Raman", "gruneisen_parameter": 2.1, "slope_cm-1_per_GPa": 2.0, "kinetic_energy_and_motion": "Cu 91%"}, {"frequency_cm-1": 168, "symmetry": "Eg", "allowed_in": "Raman", "gruneisen_parameter": 2.3, "slope_cm-1_per_GPa": 2.3, "kinetic_energy_and_motion": "Ti 45%, Cu 44%"}, {"frequency_cm-1": 206, "symmetry": "A1g", "allowed_in": "Raman", "gruneisen_parameter": 2.23, "slope_cm-1_per_GPa": 2.8, "kinetic_energy_and_motion": "Cu 94%"}, {"frequency_cm-1": 208, "symmetry": "A2u", "allowed_in": "infrared", "gruneisen_parameter": 2.21, "slope_cm-1_per_GPa": 2.8, "kinetic_energy_and_motion": "Ti 50%, Cu 38%; stretches Cu–P"}, {"frequency_cm-1": 222, "symmetry": "Eg", "allowed_in": "Raman", "gruneisen_parameter": 2.13, "slope_cm-1_per_GPa": 2.8, "kinetic_energy_and_motion": "Cu 96%"}, {"frequency_cm-1": 224, "symmetry": "Eu", "allowed_in": "infrared", "gruneisen_parameter": 2.11, "slope_cm-1_per_GPa": 2.8, "kinetic_energy_and_motion": "Cu 94%"}, {"frequency_cm-1": 234, "symmetry": "B1g", "allowed_in": "Raman", "gruneisen_parameter": 2.4, "slope_cm-1_per_GPa": 3.4, "kinetic_energy_and_motion": "Cu 75%, Ti 22%"}, {"frequency_cm-1": 237, "symmetry": "A1g", "allowed_in": "Raman", "gruneisen_parameter": 1.75, "slope_cm-1_per_GPa": 2.5, "kinetic_energy_and_motion": "Ti 61%, P 37%"}, {"frequency_cm-1": 238, "symmetry": "B2u", "allowed_in": "neither Raman nor infrared", "gruneisen_parameter": 1.77, "slope_cm-1_per_GPa": 2.5, "kinetic_energy_and_motion": "Ti 67%, P 33%"}, {"frequency_cm-1": 244, "symmetry": "Eu", "allowed_in": "infrared", "gruneisen_parameter": 2.27, "slope_cm-1_per_GPa": 3.3, "kinetic_energy_and_motion": "Cu 93%"}, {"frequency_cm-1": 246, "symmetry": "Eg", "allowed_in": "Raman", "gruneisen_parameter": 2.19, "slope_cm-1_per_GPa": 3.2, "kinetic_energy_and_motion": "Cu 91%"}, {"frequency_cm-1": 316, "symmetry": "Eg", "allowed_in": "Raman", "gruneisen_parameter": 2.32, "slope_cm-1_per_GPa": 4.4, "kinetic_energy_and_motion": "P 67%, Ti 26%; stretches Ti–P"}, {"frequency_cm-1": 319, "symmetry": "Eu", "allowed_in": "infrared", "gruneisen_parameter": 2.31, "slope_cm-1_per_GPa": 4.4, "kinetic_energy_and_motion": "P 66%, Ti 27%; stretches Ti–P"}, {"frequency_cm-1": 337, "symmetry": "A1g", "allowed_in": "Raman", "gruneisen_parameter": 2.14, "slope_cm-1_per_GPa": 4.3, "kinetic_energy_and_motion": "P 59%, Ti 35%; stretches Cu–P and Ti–P"}, {"frequency_cm-1": 338, "symmetry": "B2u", "allowed_in": "neither Raman nor infrared", "gruneisen_parameter": 2.1, "slope_cm-1_per_GPa": 4.2, "kinetic_energy_and_motion": "P 62%, Ti 32%; stretches Cu–P and Ti–P"}, {"frequency_cm-1": 339, "symmetry": "Eu", "allowed_in": "infrared", "gruneisen_parameter": 1.96, "slope_cm-1_per_GPa": 4.0, "kinetic_energy_and_motion": "P 68%, Ti 27%; stretches Ti–P"}, {"frequency_cm-1": 341, "symmetry": "Eg", "allowed_in": "Raman", "gruneisen_parameter": 1.97, "slope_cm-1_per_GPa": 4.0, "kinetic_energy_and_motion": "P 68%, Ti 26%; stretches Ti–P"}, {"frequency_cm-1": 364, "symmetry": "A2u", "allowed_in": "infrared", "gruneisen_parameter": 1.77, "slope_cm-1_per_GPa": 3.9, "kinetic_energy_and_motion": "P 73%, Ti 26%; stretches Ti–P and Cu–P"}, {"frequency_cm-1": 367, "symmetry": "B1g", "allowed_in": "Raman", "gruneisen_parameter": 1.74, "slope_cm-1_per_GPa": 3.8, "kinetic_energy_and_motion": "P 74%, Ti 26%; stretches Ti–P and Cu–P"}], "bulk_modulus_GPa": 167, "percent_change_of_axes_for_1_percent_of_volume": {"a": 0.33, "c": 0.34}}, "ground_state": {"method": "r²SCAN", "program": "dft", "energy_above_hull_meV_per_atom": 27, "magnetic_order": "none"}, "notes_on_the_results": {"notes": ["If it's really a metal, free electrons largely hide the infrared lines.", "A separate calculation of its harmonic spectrum, by frozen waves, found no imaginary mode at its own wavevectors."]}, "run_times": {"this_property": ["r²SCAN relaxation in a fixed cell, 5 runs (16 atoms, 400 k-points): from 14 s (1 step) to 25 s (4 steps) on 16 vCPUs (AMD EPYC), summing to 95 s.", "r²SCAN DFPT Γ-point phonons with their ground state, 3 runs (16 atoms, 400 k-points): 60 to 67 min each on 16 vCPUs (AMD EPYC), summing to 3.2 h.", "Together these used 52 vCPU-hours."]}}